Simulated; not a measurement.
{"formula": "LuAl2", "space_group": "Fd-3m", "property": "a structure, formation energy and energy above competing phases from up to four learned potentials", "method": {"name": "a look by learned potentials, starting from the crystal as relaxed in r²SCAN", "program": "UPET 0.3.1; MACE 0.3.16; ASE 3.30", "run_in": "the learned potential PET-MAD", "as_run": ["Learned potentials relaxed the crystal again, with its symmetry kept, so the structure and all values here come from their relaxations and not from DFT's. They give no moments and no gap. This is PET-MAD's structure."], "in_general": "Up to four learned potentials, and not DFT, relax the crystal, its elements and its likeliest competing phases: PET-MAD 1.6 and PET-OMATPES, which learned r²SCAN, and PET-OMat and MACE-MPA-0, which learned PBE. The first that suits it gives the values. None has dispersion or tells magnetic orders apart. For nine in ten dense, nonmagnetic crystals, volume was within 1% of r²SCAN's, and energy above competing phases within 25 meV per atom. ASE relaxes each structure, and our own scripts compare their energies. A gas is taken as a solid, with a fixed correction to r²SCAN's gas in the potentials that learned that functional."}, "notes": ["potential | learned from | space group | volume (Å³ per atom) | formation energy (eV per atom) | height above the lowest mixture (meV per atom)", "Fixed settings of the potentials' relaxations of a crystal and its competing phases, unless a run says otherwise: BFGS moves the atoms and the cell together, in steps of up to 0.15 Å, until the forces are under 0.003 eV/Å or ten energies in a row lie within 0.04 meV per atom. It stops after 300 steps, or fewer in a cell of over 20 atoms, and has then settled only if its energy moved by under 2 meV per atom in the last fifth of those steps."], "structure": {"origin_choice": 2, "cell": {"a": 7.703}, "sites": [["Lu", "8a", 0.125, 0.125, 0.125], ["Al", "16d", 0.5, 0.5, 0.5]], "relaxed_in": "r²SCAN", "starting_structure": "a calculated one from the Materials Project"}, "values": {"volume_in_a_learned_potential_at_its_own_relaxed_structure_in_Å³_per_atom": 19.16, "formation_energy_in_a_learned_potential_at_its_own_relaxed_structures_in_eV_per_atom": -0.513, "energy_above_competing_phases_in_a_learned_potential_at_its_own_relaxed_structures_in_meV_per_atom": -59}, "notes_on_the_results": {"notes": ["Learned potentials relaxed the crystal again, with its symmetry kept, so the structure and all values here come from their relaxations and not from DFT's. They give no moments and no gap. This is PET-MAD's structure.", "Relaxed LuAl₂: space group Fd-3m, 6 atoms in the primitive cell, 19.16 Å³ per atom, 6.61 g/cm³", "{\"group\": \"Fd-3m\", \"origin\": 2, \"cell\": {\"a\": 7.719}, \"sites\": [[\"Lu\", \"8a\", 0.125, 0.125, 0.125], [\"Al\", \"16d\", 0.5, 0.5, 0.5]]}", "Neighbours: Lu has 12 Al at 3.20 Å and 4 Lu at 3.34 Å. Al has 6 Al at 2.73 Å and 6 Lu at 3.20 Å [icosahedron].", "PET-MAD | r²SCAN | Fd-3m | 19.16 | −0.513 | −59", "PET-OMATPES | r²SCAN | Fd-3m | 19.08 | −0.534 | −94", "PET-OMat | PBE | Fd-3m | 19.43 | −0.487 | −86", "MACE-MPA-0 | PBE | Fd-3m | 19.36 | −0.488 | −68", "Each potential's energies are on its own scale. It relaxed the elements too, and the listed phases that were likeliest to compete: 6 compounds of other formulas. In PET-MAD the energy above these competing phases is −59 meV per atom, which is the height above the mixture.", "In PET-MAD, the lowest mixture is 67% Lu₃Al₅ (structure by analogy, space group Cmcm) and 33% LuAl₃ (from the Materials Project, space group Pm-3m), by atoms. In PET-OMATPES, it is 67% Lu₃Al₅ (structure by analogy, space group Pnma) and 33% LuAl₃ (from the Materials Project, space group Pm-3m), by atoms. In PET-OMat and MACE-MPA-0, it is 67% Lu₃Al₅ (structure by analogy, space group Pnma) and 33% LuAl₃ (structure by analogy, space group R-3m), by atoms.", "Relaxing the crystal took 2 steps in PET-MAD, 2 steps in PET-OMATPES (from PET-MAD's result), 3 steps in PET-OMat and 2 steps in MACE-MPA-0."]}, "run_times": {"this_calculation": ["The learned potentials MACE-MPA-0, PET-MAD, PET-OMat and PET-OMATPES, relaxation in each, 11 runs: from 15 s (6 atoms) to 47 s (32 atoms) on 4 vCPUs, summing to 5.0 min."]}}